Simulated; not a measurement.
{"material": "RhSn on CdZnTe₂(110)", "family": "metallic compounds on III–V and II–VI semiconductors", "design": {"semiconductor": "CdZnTe2", "face": "(110)", "contact": "RhSn"}, "name": "RhSn on CdZnTe₂(110)", "semiconductor": "CdZnTe2", "semiconductor_face": "(110)", "contact": "RhSn", "contact_structure": "relaxed from COD 1538742", "contact_space_group": "P2_13", "spin": "none, so any magnetic order is left out", "terminating_element": null, "segregated_element": null, "method": "Periodic cells of alternating semiconductor and contact, each with two interfaces and its own orientation of the contact, which takes the strain. The learned potential PET-MAD chose each cell's endings and arrangement. Our DFT code then relaxed all but the semiconductor's middle in r²SCAN (PAW, 480 eV). A barrier joins r²SCAN's Fermi level to the bulk's HSE06 band edges through the electrostatic potential in that middle, with spin–orbit coupling in the valence edge. It and the interface energy are means of the cell's two interfaces. The interface energy is against the bulk semiconductor and the strained contact, whose strain energy is the learned potential's, at the chemical potentials given, which are in the middle of any range that is left free, and against the pure element for any added atoms. That with no reservoir has each cell at the potentials that favour it least, of those that the two crystals allow with the difference between the two mixed elements held as given. A relaxation has settled once its forces are under 0.12 eV/Å and the next step promises under 0.03 eV, or once they are under 0.35 eV/Å and two steps have gained under 0.03 eV.", "check_against_measurements": {"summary": "This method failed its comparison with measurements on such contacts. Against 47 published barriers of cleanly laid contacts on III–V crystals, nearly all pure metals and two on an antimony-covered face, it was 0.30 eV off (root mean square), and 0.19 eV too low on average. The difference between two contacts on one crystal was 0.22 eV off, which is worse than the 0.17 eV of predicting none, though the difference between two semiconductors under one metal did beat that. These compounds, the ordered alloys and interface energies are unchecked. So these values are this method's, and aren't known to be a real contact's.", "properties": {}}, "notes": ["every interface is clean and at 0 K; the search lets the outer 3 to 4 Å of each crystal mix, which for a reactive metal can take up most or all of the contact, as that may be only 11 Å thick", "the search is short and can miss the lowest arrangement, and the barriers have no image lowering or band bending", "the k-mesh is shifted to leave out the zone's centre, so states at a band's very edge aren't sampled; a negative barrier means that the Fermi level lies in the band, and its size is rough", "VASP supplied the band edges' small steps from the k-mesh to the true extrema, and the spin–orbit shift", "the two mixed elements' chemical potentials differ as the energies of formation of CdTe and ZnTe do, or as nearly as the contact allows", "CdZnTe₂ is an ordered crystal, which stands for the alloy with equal parts", "a parent compound's calculated gap is 0.2 to 0.4 eV too narrow, so this crystal's is probably narrower than the real alloy's", "the comparison with measurements above has no II–VI crystal; in a separate one, electron barriers on ZnS, ZnTe and CdTe were nearly 0.4 eV too low"], "electron_barrier_eV": 0.7, "hole_barrier_eV": 0.78, "hse06_band_gap_eV": 1.48, "interface_energy_J_per_m2": 1.01, "interface_energy_with_no_reservoir_J_per_m2": 1.15, "values_are": "means over the cells", "cells_without_a_result": 0, "barrier_standard_error_eV": 0.1, "barrier_standard_error_is": "from the 0.14 eV by which such a contact's cells usually scatter", "chemical_potentials_against_the_elements_eV": {"Cd": -0.56, "Zn": -0.56, "Te": -0.56, "Rh": -0.52, "Sn": -0.52}, "cells": [{"contact_face": "(110)", "contact_strains_percent": [1.0, 0.1], "area_angstrom2": 114.0, "formula": "Cd28Rh42Sn48Te52Zn24", "electron_barrier_eV": 0.7, "hole_barrier_eV": 0.78, "interface_energy_J_per_m2": 1.0, "k_mesh": [4, 2, 1], "largest_force_eV_per_angstrom": 0.063, "relaxation_settled": true, "thickest_mixed_layer_angstrom": 0.0, "contact_atoms": 90, "contact_atoms_over_3.6_angstrom_from_the_semiconductors": 71, "structure_from_the_learned_potential": {"lattice_angstrom": [[8.936, 0.0, 0.0], [0.0, 12.753, 0.0], [-3.127, -5.345, 44.049]], "species": ["Rh", "Rh", "Rh", "Rh", "Rh", "Rh", "Sn", "Rh", "Rh", "Sn", "Rh", "Sn", "Sn", "Sn", "Sn", "Sn", "Sn", "Sn", "Rh", "Rh", "Sn", "Sn", "Rh", "Sn", "Cd", "Cd", "Cd", "Te", "Te", "Te", "Te", "Cd", "Te", "Te", "Te", "Te", "Zn", "Zn", "Zn", "Zn", "Te", "Cd", "Cd", "Cd", "Cd", "Te", "Te", "Te", "Zn", "Te", "Zn", "Te", "Zn", "Te", "Zn", "Te", "Te", "Cd", "Te", "Cd", "Te", "Cd", "Te", "Cd", "Zn", "Te", "Zn", "Te", "Zn", "Te", "Zn", "Te", "Te", "Cd", "Te", "Cd", "Te", "Cd", "Te", "Cd", "Zn", "Te", "Zn", "Te", "Zn", "Te", "Zn", "Te", "Te", "Cd", "Te", "Cd", "Te", "Cd", "Te", "Cd", "Zn", "Te", "Zn", "Te", "Zn", "Te", "Zn", "Te", "Te", "Cd", "Te", "Cd", "Te", "Cd", "Te", "Cd", "Zn", "Zn", "Zn", "Te", "Zn", "Te", "Te", "Te", "Te", "Cd", "Te", "Te", "Cd", "Te", "Cd", "Cd", "Sn", "Sn", "Sn", "Rh", "Rh", "Rh", "Sn", "Sn", "Sn", "Sn", "Sn", "Sn", "Sn", "Rh", "Rh", "Rh", "Sn", "Sn", "Rh", "Rh", "Rh", "Rh", "Rh", "Rh", "Rh", "Rh", "Rh", "Sn", "Sn", "Sn", "Sn", "Sn", "Sn", "Sn", "Sn", "Sn", "Sn", "Sn", "Sn", "Rh", "Rh", "Rh", "Rh", "Rh", "Rh", "Rh", "Rh", "Rh", "Rh", "Rh", "Rh", "Sn", "Sn", "Sn", "Sn", "Sn", "Sn", "Sn", "Sn", "Sn", "Sn", "Sn", "Sn", "Rh", "Rh", "Rh"], "cartesian_positions_angstrom": [[1.794, 2.799, -19.859], [7.752, 7.053, -19.688], [4.767, 11.302, -19.652], [1.785, 12.36, -19.504], [7.724, 3.854, -19.454], [4.747, 8.114, -19.297], [8.701, 1.327, -18.779], [5.993, 1.2, -18.692], [3.05, 5.521, -18.626], [5.762, 5.586, -18.583], [0.099, 9.804, -18.541], [2.774, 9.865, -18.543], [3.871, 3.009, -17.961], [0.893, 7.283, -17.881], [6.803, 11.471, -17.853], [0.98, 4.022, -17.511], [3.905, 12.638, -17.329], [6.932, 8.234, -17.265], [1.821, 1.478, -17.177], [7.909, 5.633, -17.022], [6.758, 3.052, -16.964], [0.632, 11.884, -16.818], [4.791, 9.813, -16.794], [3.677, 7.276, -16.693], [2.078, 2.844, -14.839], [2.691, 9.346, -14.718], [6.621, 9.517, -14.569], [4.562, 11.516, -14.515], [8.858, 5.063, -14.49], [4.167, 4.957, -14.48], [0.193, 10.817, -14.169], [6.545, 3.511, -14.155], [2.223, 1.483, -12.334], [6.576, 7.833, -12.317], [2.269, 7.889, -12.307], [6.775, 1.42, -12.296], [8.902, 6.546, -12.303], [0.096, 12.661, -12.227], [4.371, 6.278, -12.218], [4.477, 0.12, -12.089], [0.003, 4.979, -10.107], [6.683, 9.536, -10.068], [2.225, 9.571, -10.05], [2.201, 3.211, -10.066], [6.766, 3.181, -10.053], [4.464, 11.289, -10.0], [8.913, 11.269, -9.983], [4.485, 4.854, -10.0], [-0.006, 0.012, -7.781], [6.7, 7.834, -7.824], [0.004, 6.369, -7.819], [6.702, 1.47, -7.818], [4.459, 0.023, -7.785], [2.24, 7.836, -7.827], [4.472, 6.368, -7.805], [2.217, 1.477, -7.836], [0.0, 11.288, -5.585], [6.702, 9.564, -5.585], [0.0, 4.912, -5.585], [6.702, 3.188, -5.585], [4.468, 11.288, -5.585], [2.234, 9.564, -5.585], [4.468, 4.912, -5.585], [2.234, 3.188, -5.585], [0.0, 0.0, -3.351], [6.702, 7.841, -3.351], [0.0, 6.376, -3.351], [6.702, 1.464, -3.351], [4.468, 0.0, -3.351], [2.234, 7.841, -3.351], [4.468, 6.376, -3.351], [2.234, 1.464, -3.351], [0.0, 11.288, -1.117], [6.702, 9.564, -1.117], [0.0, 4.912, -1.117], [6.702, 3.188, -1.117], [4.468, 11.288, -1.117], [2.234, 9.564, -1.117], [4.468, 4.912, -1.117], [2.234, 3.188, -1.117], [0.0, 0.0, 1.117], [6.702, 7.841, 1.117], [0.0, 6.376, 1.117], [6.702, 1.464, 1.117], [4.468, 0.0, 1.117], [2.234, 7.841, 1.117], [4.468, 6.376, 1.117], [2.234, 1.464, 1.117], [0.0, 11.288, 3.351], [6.702, 9.564, 3.351], [0.0, 4.912, 3.351], [6.702, 3.188, 3.351], [4.468, 11.288, 3.351], [2.234, 9.564, 3.351], [4.468, 4.912, 3.351], [2.234, 3.188, 3.351], [0.0, 0.0, 5.585], [6.702, 7.841, 5.585], [0.0, 6.376, 5.585], [6.702, 1.464, 5.585], [4.468, 0.0, 5.585], [2.234, 7.841, 5.585], [4.468, 6.376, 5.585], [2.234, 1.464, 5.585], [-0.014, 11.301, 7.784], [6.686, 9.569, 7.819], [0.004, 4.882, 7.807], [6.737, 3.121, 7.854], [4.476, 11.328, 7.852], [2.241, 9.61, 7.788], [4.491, 4.831, 7.744], [2.238, 3.148, 7.851], [4.385, 6.343, 9.888], [8.903, 6.429, 9.959], [0.088, 0.012, 9.996], [2.217, 7.824, 9.959], [4.526, 0.04, 10.088], [6.623, 7.802, 10.018], [6.77, 1.461, 10.176], [2.275, 1.485, 10.163], [0.294, 10.81, 11.833], [6.564, 3.495, 12.165], [4.231, 5.116, 12.183], [8.86, 5.081, 12.255], [6.773, 9.423, 12.282], [4.496, 11.173, 12.303], [2.212, 3.091, 12.513], [2.521, 9.073, 12.51], [2.724, 6.778, 14.385], [5.527, 2.326, 14.598], [8.59, 11.172, 14.6], [8.933, 6.365, 14.668], [5.925, 10.771, 14.693], [2.874, 2.218, 14.967], [6.731, 8.164, 15.004], [3.613, 12.447, 15.025], [0.793, 3.93, 15.228], [6.716, 5.089, 15.637], [0.684, 0.904, 15.636], [3.795, 9.347, 15.625], [0.678, 8.404, 16.276], [4.645, 6.735, 16.306], [1.684, 10.895, 16.311], [7.578, 2.519, 16.392], [3.704, 4.211, 16.421], [6.584, 12.714, 16.396], [1.668, 5.984, 17.116], [7.568, 10.2, 17.098], [4.633, 1.757, 17.239], [7.603, 6.997, 17.395], [4.582, 11.267, 17.42], [1.636, 2.762, 17.587], [2.905, 8.714, 18.143], [8.826, 0.22, 18.164], [5.874, 4.492, 18.203], [5.626, 8.69, 18.09], [2.624, 0.217, 18.107], [8.602, 4.49, 18.163], [6.698, 1.987, 18.879], [3.712, 6.217, 18.838], [0.719, 10.454, 18.779], [6.673, 11.528, 19.303], [3.701, 3.035, 19.397], [0.733, 7.284, 19.292], [3.692, 10.547, 19.945], [0.719, 2.041, 20.031], [6.691, 6.288, 19.989], [4.604, 0.382, 19.996], [1.615, 4.647, 20.027], [7.587, 8.882, 19.931], [1.614, 12.351, 20.715], [7.592, 3.846, 20.772], [4.593, 8.086, 20.709], [7.584, 0.653, 21.052], [4.618, 4.91, 21.07], [1.624, 9.157, 21.004], [5.842, 10.851, 21.761], [2.874, 2.363, 21.869], [8.85, 6.579, 21.763], [8.588, 10.84, 21.744], [5.606, 2.339, 21.832], [2.619, 6.567, 21.807], [0.712, 4.09, 22.52], [6.667, 8.319, 22.383], [3.677, 12.596, 22.444], [0.73, 0.904, 22.968], [6.654, 5.113, 22.984], [3.668, 9.398, 22.884], [6.672, 12.671, 23.616], [3.694, 4.149, 23.747], [0.712, 8.402, 23.605], [7.582, 2.505, 23.65], [4.569, 6.733, 23.603], [1.624, 11.011, 23.577]]}, "structure_relaxed_in_r2scan": {"lattice_angstrom": [[8.936, 0.0, 0.0], [0.0, 12.753, 0.0], [-3.132, -5.317, 44.066]], "species": ["Rh", "Rh", "Rh", "Rh", "Rh", "Rh", "Sn", "Rh", "Rh", "Sn", "Rh", "Sn", "Sn", "Sn", "Sn", "Sn", "Sn", "Sn", "Rh", "Rh", "Sn", "Sn", "Rh", "Sn", "Cd", "Cd", "Cd", "Te", "Te", "Te", "Te", "Cd", "Te", "Te", "Te", "Te", "Zn", "Zn", "Zn", "Zn", "Te", "Cd", "Cd", "Cd", "Cd", "Te", "Te", "Te", "Zn", "Te", "Zn", "Te", "Zn", "Te", "Zn", "Te", "Te", "Cd", "Te", "Cd", "Te", "Cd", "Te", "Cd", "Zn", "Te", "Zn", "Te", "Zn", "Te", "Zn", "Te", "Te", "Cd", "Te", "Cd", "Te", "Cd", "Te", "Cd", "Zn", "Te", "Zn", "Te", "Zn", "Te", "Zn", "Te", "Te", "Cd", "Te", "Cd", "Te", "Cd", "Te", "Cd", "Zn", "Te", "Zn", "Te", "Zn", "Te", "Zn", "Te", "Te", "Cd", "Te", "Cd", "Te", "Cd", "Te", "Cd", "Zn", "Zn", "Zn", "Te", "Zn", "Te", "Te", "Te", "Te", "Cd", "Te", "Te", "Cd", "Te", "Cd", "Cd", "Sn", "Sn", "Sn", "Rh", "Rh", "Rh", "Sn", "Sn", "Sn", "Sn", "Sn", "Sn", "Sn", "Rh", "Rh", "Rh", "Sn", "Sn", "Rh", "Rh", "Rh", "Rh", "Rh", "Rh", "Rh", "Rh", "Rh", "Sn", "Sn", "Sn", "Sn", "Sn", "Sn", "Sn", "Sn", "Sn", "Sn", "Sn", "Sn", "Rh", "Rh", "Rh", "Rh", "Rh", "Rh", "Rh", "Rh", "Rh", "Rh", "Rh", "Rh", "Sn", "Sn", "Sn", "Sn", "Sn", "Sn", "Sn", "Sn", "Sn", "Sn", "Sn", "Sn", "Rh", "Rh", "Rh"], "cartesian_positions_angstrom": [[1.79, 2.772, -19.874], [7.722, 7.036, -19.671], [4.745, 11.27, -19.637], [1.786, 12.35, -19.522], [7.72, 3.836, -19.481], [4.725, 8.102, -19.329], [8.701, 1.312, -18.79], [6.005, 1.199, -18.72], [3.028, 5.55, -18.615], [5.754, 5.543, -18.608], [0.114, 9.81, -18.545], [2.774, 9.844, -18.534], [3.864, 3.027, -18.009], [0.893, 7.294, -17.912], [6.811, 11.472, -17.893], [0.958, 3.979, -17.534], [3.916, 12.637, -17.363], [6.916, 8.208, -17.272], [1.836, 1.463, -17.201], [7.932, 5.637, -17.029], [6.731, 3.052, -16.979], [0.612, 11.878, -16.827], [4.776, 9.766, -16.743], [3.731, 7.235, -16.689], [2.03, 2.876, -14.869], [2.728, 9.344, -14.721], [6.62, 9.492, -14.58], [4.614, 11.51, -14.536], [8.857, 5.118, -14.501], [4.177, 4.974, -14.406], [0.208, 10.794, -14.179], [6.571, 3.552, -14.143], [2.217, 1.489, -12.362], [6.572, 7.839, -12.301], [2.276, 7.903, -12.286], [6.766, 1.407, -12.326], [8.902, 6.566, -12.302], [0.096, 12.652, -12.25], [4.364, 6.285, -12.167], [4.457, 0.116, -12.095], [0.0, 4.976, -10.107], [6.682, 9.553, -10.08], [2.216, 9.594, -10.051], [2.195, 3.209, -10.096], [6.766, 3.168, -10.085], [4.462, 11.299, -9.992], [8.908, 11.284, -9.98], [4.486, 4.842, -9.973], [-0.006, 0.022, -7.782], [6.702, 7.843, -7.826], [0.002, 6.373, -7.825], [6.703, 1.479, -7.82], [4.457, 0.038, -7.785], [2.238, 7.841, -7.829], [4.472, 6.377, -7.802], [2.217, 1.488, -7.84], [0.0, 11.288, -5.585], [6.702, 9.564, -5.585], [0.0, 4.912, -5.585], [6.702, 3.188, -5.585], [4.468, 11.288, -5.585], [2.234, 9.564, -5.585], [4.468, 4.912, -5.585], [2.234, 3.188, -5.585], [0.0, 0.0, -3.351], [6.702, 7.841, -3.351], [0.0, 6.376, -3.351], [6.702, 1.464, -3.351], [4.468, 0.0, -3.351], [2.234, 7.841, -3.351], [4.468, 6.376, -3.351], [2.234, 1.464, -3.351], [0.0, 11.288, -1.117], [6.702, 9.564, -1.117], [0.0, 4.912, -1.117], [6.702, 3.188, -1.117], [4.468, 11.288, -1.117], [2.234, 9.564, -1.117], [4.468, 4.912, -1.117], [2.234, 3.188, -1.117], [0.0, 0.0, 1.117], [6.702, 7.841, 1.117], [0.0, 6.376, 1.117], [6.702, 1.464, 1.117], [4.468, 0.0, 1.117], [2.234, 7.841, 1.117], [4.468, 6.376, 1.117], [2.234, 1.464, 1.117], [0.0, 11.288, 3.351], [6.702, 9.564, 3.351], [0.0, 4.912, 3.351], [6.702, 3.188, 3.351], [4.468, 11.288, 3.351], [2.234, 9.564, 3.351], [4.468, 4.912, 3.351], [2.234, 3.188, 3.351], [0.0, 0.0, 5.585], [6.702, 7.841, 5.585], [0.0, 6.376, 5.585], [6.702, 1.464, 5.585], [4.468, 0.0, 5.585], [2.234, 7.841, 5.585], [4.468, 6.376, 5.585], [2.234, 1.464, 5.585], [-0.023, 11.3, 7.778], [6.678, 9.573, 7.83], [-0.004, 4.871, 7.798], [6.729, 3.113, 7.868], [4.47, 11.326, 7.844], [2.232, 9.62, 7.794], [4.483, 4.82, 7.732], [2.228, 3.14, 7.866], [4.347, 6.331, 9.872], [8.88, 6.432, 9.951], [0.082, 0.003, 10.001], [2.195, 7.834, 9.952], [4.514, 0.02, 10.102], [6.599, 7.791, 10.004], [6.759, 1.444, 10.176], [2.27, 1.474, 10.163], [0.285, 10.802, 11.834], [6.56, 3.475, 12.16], [4.233, 5.125, 12.165], [8.845, 5.088, 12.244], [6.781, 9.389, 12.29], [4.519, 11.141, 12.296], [2.187, 3.101, 12.513], [2.522, 9.052, 12.53], [2.726, 6.752, 14.406], [5.498, 2.324, 14.617], [8.584, 11.188, 14.609], [8.936, 6.358, 14.652], [5.91, 10.777, 14.677], [2.863, 2.228, 14.973], [6.75, 8.184, 15.033], [3.594, 12.433, 15.008], [0.816, 3.952, 15.257], [6.707, 5.122, 15.692], [0.669, 0.926, 15.654], [3.8, 9.353, 15.646], [0.681, 8.407, 16.293], [4.635, 6.732, 16.3], [1.667, 10.867, 16.304], [7.544, 2.561, 16.369], [3.729, 4.206, 16.428], [6.589, 12.724, 16.372], [1.652, 5.979, 17.144], [7.576, 10.222, 17.115], [4.633, 1.732, 17.258], [7.624, 7.015, 17.405], [4.595, 11.282, 17.426], [1.662, 2.786, 17.606], [2.91, 8.699, 18.136], [8.822, 0.222, 18.155], [5.874, 4.469, 18.226], [5.633, 8.694, 18.108], [2.622, 0.202, 18.112], [8.6, 4.481, 18.186], [6.71, 1.965, 18.874], [3.72, 6.205, 18.835], [0.731, 10.455, 18.787], [6.676, 11.538, 19.312], [3.716, 3.032, 19.413], [0.743, 7.286, 19.323], [3.698, 10.546, 19.939], [0.724, 2.041, 20.036], [6.692, 6.293, 19.989], [4.615, 0.381, 19.986], [1.627, 4.644, 20.021], [7.596, 8.892, 19.93], [1.616, 12.353, 20.704], [7.59, 3.84, 20.763], [4.596, 8.086, 20.694], [7.585, 0.667, 21.068], [4.628, 4.917, 21.078], [1.634, 9.168, 21.022], [5.854, 10.855, 21.787], [2.874, 2.363, 21.884], [8.864, 6.56, 21.789], [8.594, 10.854, 21.746], [5.605, 2.346, 21.842], [2.634, 6.57, 21.814], [0.713, 4.083, 22.508], [6.667, 8.318, 22.374], [3.671, 12.597, 22.43], [0.726, 0.898, 22.972], [6.665, 5.114, 22.982], [3.684, 9.401, 22.875], [6.666, 12.69, 23.622], [3.695, 4.162, 23.736], [0.718, 8.409, 23.601], [7.597, 2.522, 23.646], [4.592, 6.737, 23.594], [1.638, 11.018, 23.56]]}}, {"contact_face": "(110)", "contact_strains_percent": [1.0, 0.1], "area_angstrom2": 114.0, "formula": "Cd28Rh46Sn48Te52Zn24", "electron_barrier_eV": 0.71, "hole_barrier_eV": 0.77, "interface_energy_J_per_m2": 1.01, "k_mesh": [4, 2, 1], "largest_force_eV_per_angstrom": 0.075, "relaxation_settled": true, "thickest_mixed_layer_angstrom": 0.0, "contact_atoms": 94, "contact_atoms_over_3.6_angstrom_from_the_semiconductors": 71, "structure_from_the_learned_potential": {"lattice_angstrom": [[8.936, 0.0, 0.0], [0.0, 12.753, 0.0], [3.668, -5.232, 44.228]], "species": ["Sn", "Rh", "Sn", "Sn", "Rh", "Rh", "Sn", "Sn", "Sn", "Sn", "Sn", "Sn", "Rh", "Rh", "Rh", "Sn", "Sn", "Sn", "Rh", "Rh", "Rh", "Rh", "Cd", "Cd", "Cd", "Te", "Te", "Cd", "Te", "Te", "Te", "Zn", "Zn", "Te", "Te", "Zn", "Te", "Zn", "Cd", "Te", "Te", "Cd", "Te", "Cd", "Te", "Cd", "Zn", "Te", "Zn", "Te", "Zn", "Te", "Zn", "Te", "Te", "Cd", "Te", "Cd", "Te", "Cd", "Te", "Cd", "Zn", "Te", "Zn", "Te", "Zn", "Te", "Zn", "Te", "Te", "Cd", "Te", "Cd", "Te", "Cd", "Te", "Cd", "Zn", "Te", "Zn", "Te", "Zn", "Te", "Zn", "Te", "Te", "Cd", "Te", "Cd", "Te", "Cd", "Te", "Cd", "Zn", "Te", "Zn", "Te", "Zn", "Te", "Zn", "Te", "Te", "Cd", "Te", "Cd", "Te", "Cd", "Te", "Cd", "Zn", "Zn", "Te", "Zn", "Zn", "Te", "Te", "Te", "Cd", "Te", "Te", "Te", "Cd", "Te", "Cd", "Cd", "Sn", "Sn", "Rh", "Sn", "Rh", "Rh", "Sn", "Sn", "Sn", "Sn", "Sn", "Sn", "Rh", "Rh", "Sn", "Sn", "Sn", "Rh", "Rh", "Rh", "Rh", "Rh", "Rh", "Rh", "Sn", "Sn", "Sn", "Rh", "Rh", "Rh", "Sn", "Sn", "Sn", "Sn", "Sn", "Sn", "Sn", "Sn", "Sn", "Rh", "Rh", "Rh", "Rh", "Rh", "Rh", "Rh", "Rh", "Rh", "Sn", "Sn", "Sn", "Rh", "Rh", "Rh", "Sn", "Sn", "Sn", "Sn", "Sn", "Sn", "Sn", "Sn", "Sn", "Rh", "Rh", "Rh", "Rh", "Rh", "Rh", "Rh", "Rh", "Rh"], "cartesian_positions_angstrom": [[4.586, 6.738, -18.828], [7.309, 6.83, -18.803], [7.637, 2.386, -18.77], [1.621, 11.002, -18.734], [1.43, 2.441, -18.744], [4.34, 10.993, -18.604], [0.651, 4.999, -18.077], [6.491, 9.323, -17.913], [3.513, 0.714, -17.903], [0.523, 8.301, -17.553], [3.456, 3.891, -17.521], [6.271, 12.449, -16.881], [5.559, 2.319, -17.212], [8.521, 10.962, -16.981], [2.663, 6.631, -16.958], [6.501, 4.814, -16.987], [3.641, 9.147, -16.762], [0.594, 0.719, -16.748], [5.537, 7.234, -16.426], [8.667, 3.182, -16.356], [2.435, 11.496, -16.226], [8.454, 6.337, -16.16], [7.354, 8.685, -14.99], [6.504, 2.36, -14.768], [2.062, 3.266, -14.815], [4.089, 5.674, -14.739], [4.597, 11.37, -14.631], [1.448, 7.516, -14.648], [0.505, 10.806, -14.483], [8.579, 4.752, -14.076], [2.303, 1.515, -12.532], [0.142, 12.654, -12.472], [4.452, 12.696, -12.346], [6.716, 7.947, -12.276], [6.761, 1.28, -12.259], [4.433, 6.57, -12.183], [2.136, 7.87, -12.011], [8.844, 6.416, -11.844], [2.275, 3.108, -10.174], [4.485, 4.881, -10.12], [8.923, 11.396, -10.077], [6.686, 3.12, -10.085], [4.449, 11.327, -10.052], [6.71, 9.653, -10.028], [0.004, 4.777, -9.856], [2.186, 9.715, -9.86], [-0.002, 0.041, -7.798], [6.699, 7.854, -7.843], [-0.007, 6.396, -7.755], [6.677, 1.46, -7.808], [4.451, 0.005, -7.804], [2.249, 7.811, -7.798], [4.492, 6.333, -7.844], [2.238, 1.488, -7.849], [0.0, 11.288, -5.585], [6.702, 9.564, -5.585], [0.0, 4.912, -5.585], [6.702, 3.188, -5.585], [4.468, 11.288, -5.585], [2.234, 9.564, -5.585], [4.468, 4.912, -5.585], [2.234, 3.188, -5.585], [0.0, 0.0, -3.351], [6.702, 7.841, -3.351], [0.0, 6.376, -3.351], [6.702, 1.464, -3.351], [4.468, 0.0, -3.351], [2.234, 7.841, -3.351], [4.468, 6.376, -3.351], [2.234, 1.464, -3.351], [0.0, 11.288, -1.117], [6.702, 9.564, -1.117], [0.0, 4.912, -1.117], [6.702, 3.188, -1.117], [4.468, 11.288, -1.117], [2.234, 9.564, -1.117], [4.468, 4.912, -1.117], [2.234, 3.188, -1.117], [0.0, 0.0, 1.117], [6.702, 7.841, 1.117], [0.0, 6.376, 1.117], [6.702, 1.464, 1.117], [4.468, 0.0, 1.117], [2.234, 7.841, 1.117], [4.468, 6.376, 1.117], [2.234, 1.464, 1.117], [0.0, 11.288, 3.351], [6.702, 9.564, 3.351], [0.0, 4.912, 3.351], [6.702, 3.188, 3.351], [4.468, 11.288, 3.351], [2.234, 9.564, 3.351], [4.468, 4.912, 3.351], [2.234, 3.188, 3.351], [0.0, 0.0, 5.585], [6.702, 7.841, 5.585], [0.0, 6.376, 5.585], [6.702, 1.464, 5.585], [4.468, 0.0, 5.585], [2.234, 7.841, 5.585], [4.468, 6.376, 5.585], [2.234, 1.464, 5.585], [0.01, 11.354, 7.874], [6.733, 9.622, 7.772], [0.01, 4.842, 7.763], [6.706, 3.137, 7.858], [4.462, 11.292, 7.784], [2.211, 9.581, 7.818], [4.472, 4.871, 7.784], [2.248, 3.128, 7.845], [4.495, 6.507, 9.852], [4.519, -0.05, 10.029], [6.752, 7.842, 9.95], [8.912, 6.29, 9.959], [8.888, 0.052, 10.144], [2.26, 1.42, 10.119], [2.193, 7.812, 10.032], [6.668, 1.502, 10.181], [2.179, 3.559, 11.888], [4.509, 10.922, 11.995], [4.533, 5.051, 12.183], [8.814, 5.087, 12.275], [6.932, 9.379, 12.305], [0.006, 11.359, 12.383], [6.682, 3.216, 12.43], [2.339, 9.06, 12.57], [8.313, 7.879, 14.449], [5.338, 11.978, 14.609], [5.011, 3.807, 14.747], [2.238, 3.426, 14.779], [8.007, 12.172, 14.832], [2.025, 8.058, 15.004], [4.111, 6.33, 15.108], [7.206, 1.993, 15.121], [1.279, 10.54, 15.259], [7.142, 5.155, 15.702], [1.208, 0.833, 15.723], [4.235, 9.362, 15.742], [6.298, 7.71, 16.367], [3.342, 12.028, 16.395], [4.304, 1.81, 16.402], [1.213, 6.069, 16.47], [7.248, 10.275, 16.491], [0.24, 3.559, 16.503], [3.27, 4.258, 17.201], [6.336, 0.02, 17.24], [0.29, 8.535, 17.283], [6.278, 3.241, 17.496], [0.344, 11.749, 17.577], [3.279, 7.487, 17.617], [8.266, 1.554, 18.208], [2.312, 10.021, 18.234], [5.256, 5.774, 18.166], [2.059, 1.529, 18.242], [5.053, 10.021, 18.264], [7.972, 5.778, 18.279], [7.159, 8.264, 18.924], [1.234, 4.037, 18.947], [4.228, 12.543, 18.898], [7.202, 11.467, 19.429], [1.213, 7.207, 19.443], [4.21, 2.968, 19.399], [1.247, 12.462, 20.068], [4.21, 8.194, 20.084], [7.172, 3.964, 20.067], [0.337, 9.862, 20.084], [3.312, 5.589, 20.055], [6.297, 1.37, 20.056], [3.331, 10.656, 20.808], [6.281, 6.396, 20.839], [0.342, 2.16, 20.83], [6.293, 9.583, 21.134], [0.308, 5.335, 21.152], [3.312, 1.093, 21.118], [5.296, 12.172, 21.876], [8.269, 7.891, 21.898], [2.29, 3.689, 21.915], [8.017, 12.166, 21.879], [2.059, 7.88, 21.894], [5.02, 3.655, 21.875], [4.204, 6.151, 22.522], [7.196, 1.942, 22.515], [1.264, 10.393, 22.53], [4.254, 9.344, 23.013], [7.203, 5.12, 23.08], [1.26, 0.839, 23.012], [7.215, 10.31, 23.722], [1.23, 6.131, 23.889], [4.186, 1.84, 23.708], [6.319, 7.717, 23.744], [0.33, 3.538, 23.734], [3.332, 11.955, 23.693], [0.306, 8.551, 24.374], [3.267, 4.321, 24.449], [6.296, 0.021, 24.39], [3.376, 7.462, 24.681], [6.248, 3.208, 24.729], [0.34, 11.714, 24.686]]}, "structure_relaxed_in_r2scan": {"lattice_angstrom": [[8.936, 0.0, 0.0], [0.0, 12.753, 0.0], [3.668, -5.21, 44.23]], "species": ["Sn", "Rh", "Sn", "Sn", "Rh", "Rh", "Sn", "Sn", "Sn", "Sn", "Sn", "Sn", "Rh", "Rh", "Rh", "Sn", "Sn", "Sn", "Rh", "Rh", "Rh", "Rh", "Cd", "Cd", "Cd", "Te", "Te", "Cd", "Te", "Te", "Te", "Zn", "Zn", "Te", "Te", "Zn", "Te", "Zn", "Cd", "Te", "Te", "Cd", "Te", "Cd", "Te", "Cd", "Zn", "Te", "Zn", "Te", "Zn", "Te", "Zn", "Te", "Te", "Cd", "Te", "Cd", "Te", "Cd", "Te", "Cd", "Zn", "Te", "Zn", "Te", "Zn", "Te", "Zn", "Te", "Te", "Cd", "Te", "Cd", "Te", "Cd", "Te", "Cd", "Zn", "Te", "Zn", "Te", "Zn", "Te", "Zn", "Te", "Te", "Cd", "Te", "Cd", "Te", "Cd", "Te", "Cd", "Zn", "Te", "Zn", "Te", "Zn", "Te", "Zn", "Te", "Te", "Cd", "Te", "Cd", "Te", "Cd", "Te", "Cd", "Zn", "Zn", "Te", "Zn", "Zn", "Te", "Te", "Te", "Cd", "Te", "Te", "Te", "Cd", "Te", "Cd", "Cd", "Sn", "Sn", "Rh", "Sn", "Rh", "Rh", "Sn", "Sn", "Sn", "Sn", "Sn", "Sn", "Rh", "Rh", "Sn", "Sn", "Sn", "Rh", "Rh", "Rh", "Rh", "Rh", "Rh", "Rh", "Sn", "Sn", "Sn", "Rh", "Rh", "Rh", "Sn", "Sn", "Sn", "Sn", "Sn", "Sn", "Sn", "Sn", "Sn", "Rh", "Rh", "Rh", "Rh", "Rh", "Rh", "Rh", "Rh", "Rh", "Sn", "Sn", "Sn", "Rh", "Rh", "Rh", "Sn", "Sn", "Sn", "Sn", "Sn", "Sn", "Sn", "Sn", "Sn", "Rh", "Rh", "Rh", "Rh", "Rh", "Rh", "Rh", "Rh", "Rh"], "cartesian_positions_angstrom": [[4.593, 6.733, -18.825], [7.298, 6.807, -18.784], [7.625, 2.412, -18.781], [1.628, 10.998, -18.748], [1.392, 2.433, -18.755], [4.337, 10.989, -18.595], [0.638, 4.996, -18.088], [6.486, 9.31, -17.937], [3.49, 0.716, -17.912], [0.523, 8.305, -17.562], [3.431, 3.866, -17.524], [6.295, 12.47, -17.025], [5.553, 2.332, -17.216], [8.522, 10.979, -17.007], [2.671, 6.682, -16.917], [6.513, 4.813, -16.978], [3.659, 9.165, -16.745], [0.575, 0.726, -16.781], [5.541, 7.218, -16.403], [8.687, 3.194, -16.322], [2.429, 11.499, -16.219], [8.468, 6.343, -16.173], [7.377, 8.715, -15.024], [6.564, 2.272, -14.795], [2.07, 3.269, -14.802], [4.085, 5.71, -14.761], [4.586, 11.394, -14.668], [1.416, 7.543, -14.639], [0.512, 10.837, -14.501], [8.57, 4.746, -14.066], [2.289, 1.506, -12.509], [0.124, 12.652, -12.494], [4.418, 12.661, -12.358], [6.743, 7.927, -12.28], [6.736, 1.25, -12.251], [4.438, 6.592, -12.205], [2.151, 7.883, -11.998], [8.882, 6.398, -11.843], [2.281, 3.115, -10.181], [4.492, 4.887, -10.128], [8.921, 11.396, -10.074], [6.678, 3.115, -10.108], [4.446, 11.314, -10.038], [6.716, 9.645, -10.055], [0.002, 4.764, -9.846], [2.172, 9.721, -9.842], [-0.002, 0.044, -7.803], [6.7, 7.859, -7.845], [-0.011, 6.401, -7.76], [6.679, 1.466, -7.81], [4.454, 0.008, -7.806], [2.251, 7.809, -7.792], [4.496, 6.334, -7.855], [2.243, 1.489, -7.848], [0.0, 11.288, -5.585], [6.702, 9.564, -5.585], [0.0, 4.912, -5.585], [6.702, 3.188, -5.585], [4.468, 11.288, -5.585], [2.234, 9.564, -5.585], [4.468, 4.912, -5.585], [2.234, 3.188, -5.585], [0.0, 0.0, -3.351], [6.702, 7.841, -3.351], [0.0, 6.376, -3.351], [6.702, 1.464, -3.351], [4.468, 0.0, -3.351], [2.234, 7.841, -3.351], [4.468, 6.376, -3.351], [2.234, 1.464, -3.351], [0.0, 11.288, -1.117], [6.702, 9.564, -1.117], [0.0, 4.912, -1.117], [6.702, 3.188, -1.117], [4.468, 11.288, -1.117], [2.234, 9.564, -1.117], [4.468, 4.912, -1.117], [2.234, 3.188, -1.117], [0.0, 0.0, 1.117], [6.702, 7.841, 1.117], [0.0, 6.376, 1.117], [6.702, 1.464, 1.117], [4.468, 0.0, 1.117], [2.234, 7.841, 1.117], [4.468, 6.376, 1.117], [2.234, 1.464, 1.117], [0.0, 11.288, 3.351], [6.702, 9.564, 3.351], [0.0, 4.912, 3.351], [6.702, 3.188, 3.351], [4.468, 11.288, 3.351], [2.234, 9.564, 3.351], [4.468, 4.912, 3.351], [2.234, 3.188, 3.351], [0.0, 0.0, 5.585], [6.702, 7.841, 5.585], [0.0, 6.376, 5.585], [6.702, 1.464, 5.585], [4.468, 0.0, 5.585], [2.234, 7.841, 5.585], [4.468, 6.376, 5.585], [2.234, 1.464, 5.585], [0.009, 11.337, 7.855], [6.72, 9.626, 7.779], [0.017, 4.818, 7.725], [6.696, 3.142, 7.868], [4.452, 11.282, 7.774], [2.21, 9.56, 7.848], [4.467, 4.874, 7.789], [2.255, 3.109, 7.869], [4.506, 6.524, 9.859], [4.526, -0.078, 10.039], [6.772, 7.833, 9.943], [8.914, 6.256, 9.918], [8.861, 0.044, 10.12], [2.256, 1.389, 10.125], [2.193, 7.797, 10.055], [6.655, 1.491, 10.169], [2.182, 3.548, 11.87], [4.542, 10.886, 11.993], [4.543, 5.002, 12.164], [8.8, 5.035, 12.205], [7.002, 9.378, 12.301], [0.043, 11.375, 12.358], [6.674, 3.164, 12.459], [2.243, 9.147, 12.571], [8.316, 7.867, 14.524], [5.345, 12.038, 14.596], [4.994, 3.861, 14.713], [2.269, 3.446, 14.812], [8.037, 12.137, 14.806], [2.02, 8.066, 15.015], [4.101, 6.342, 15.151], [7.219, 1.97, 15.123], [1.27, 10.536, 15.307], [7.137, 5.158, 15.748], [1.204, 0.829, 15.743], [4.228, 9.381, 15.78], [6.305, 7.73, 16.384], [3.357, 12.041, 16.384], [4.299, 1.811, 16.393], [1.204, 6.06, 16.48], [7.233, 10.277, 16.475], [0.252, 3.56, 16.488], [3.282, 4.254, 17.239], [6.338, 0.016, 17.244], [0.299, 8.539, 17.315], [6.271, 3.228, 17.475], [0.315, 11.729, 17.588], [3.266, 7.471, 17.62], [8.262, 1.555, 18.226], [2.313, 10.04, 18.263], [5.261, 5.781, 18.203], [2.056, 1.534, 18.227], [5.045, 10.033, 18.274], [7.973, 5.796, 18.29], [7.159, 8.286, 18.938], [1.234, 4.04, 18.946], [4.222, 12.56, 18.899], [7.186, 11.469, 19.444], [1.214, 7.203, 19.461], [4.212, 2.964, 19.414], [1.248, 12.47, 20.068], [4.215, 8.199, 20.092], [7.178, 3.965, 20.072], [0.318, 9.87, 20.075], [3.314, 5.598, 20.055], [6.288, 1.373, 20.047], [3.334, 10.658, 20.814], [6.288, 6.405, 20.838], [0.338, 2.161, 20.815], [6.293, 9.581, 21.152], [0.311, 5.324, 21.155], [3.313, 1.089, 21.125], [5.294, 12.167, 21.885], [8.267, 7.895, 21.911], [2.296, 3.681, 21.914], [8.015, 12.18, 21.895], [2.052, 7.89, 21.91], [5.019, 3.678, 21.88], [4.212, 6.162, 22.53], [7.192, 1.939, 22.502], [1.261, 10.405, 22.519], [4.242, 9.343, 23.011], [7.207, 5.116, 23.082], [1.255, 0.857, 23.016], [7.208, 10.314, 23.73], [1.226, 6.122, 23.842], [4.187, 1.855, 23.706], [6.312, 7.735, 23.744], [0.341, 3.539, 23.736], [3.331, 11.988, 23.684], [0.312, 8.53, 24.421], [3.284, 4.332, 24.466], [6.297, 0.034, 24.415], [3.347, 7.472, 24.702], [6.269, 3.191, 24.722], [0.337, 11.704, 24.672]]}}], "notes_on_the_results": {"notes": ["the search could add or remove atoms at the chemical potentials given, as if from a reservoir, and the interface energy includes what that gained; had the two crystals been their only source, with pure elements left over or the alloy's proportions shifted, the same cells would give 1.15 J/m², or less if those elements reacted in turn"]}, "run_times": ["structure search with the learned potential PET-MAD, 2 runs (194 to 198 atoms): 1,178 to 1,378 s each on 16 vCPUs (AMD EPYC).", "r²SCAN relaxation in our DFT code, 2 runs (194 to 198 atoms): 207 to 1,349 s each on 60 vCPUs (AMD EPYC, Intel Xeon).", "r²SCAN single point in our DFT code (194 atoms): 2,701 s on 60 vCPUs (Intel Xeon).", "r²SCAN single point in our DFT code (198 atoms): 242 s on 60 vCPUs (AMD EPYC)."]}